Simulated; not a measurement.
{"formula": "K2Mg(NH2)4", "space_group": "P2_1/c", "property": "electric field gradients and quadrupole couplings", "method": {"name": "r²SCAN", "program": "dft", "known_error": "In our tests on 74 crystals, 83 quadrupole couplings of various elements lay typically 10% from the measured ones, and within 25% four times in five, though small ones can be far off."}, "notes": ["The gradients are for atoms at rest. Vzz is the tensor's principal value of largest size. A coupling is the size of eQVzz/h, for the isotope's tabulated quadrupole moment Q (Stone, IAEA, INDC(NDS)-0833, 2021). A site's number counts its element's sites in the structure's order.", "Our tests had no ²H, and no ¹⁴N in a molecule. Where water or a CH₃, NH₃ or NH₄ group turns, a measured coupling is an average, and can be far smaller.", "The remaining notes are on the crystal's structure and ground state.", "The gap in r²SCAN is typically 20 to 30% too narrow, by our tests."], "caution": "Some of these results are doubtful; see the notes after them.", "structure": {"cell": {"a": 7.34, "b": 6.941, "c": 13.411, "beta": 104.22}, "sites": [["K", "4e", 0.0867, 0.1328, 0.3935], ["K", "4e", 0.4116, 0.6531, 0.1035], ["Mg", "4e", 0.2052, 0.2048, 0.1528], ["N", "4e", 0.0666, 0.7264, 0.4418], ["N", "4e", 0.2704, 0.5385, 0.7422], ["N", "4e", 0.2323, 0.0553, 0.7464], ["N", "4e", 0.3865, 0.2437, 0.0555], ["H", "4e", 0.1029, 0.6082, 0.4877], ["H", "4e", 0.192, 0.657, 0.7476], ["H", "4e", 0.1637, 0.7248, 0.3988], ["H", "4e", 0.134, 0.0196, 0.7853], ["H", "4e", 0.402, 0.5945, 0.7541], ["H", "4e", 0.3841, 0.119, 0.0145], ["H", "4e", 0.3527, 0.005, 0.7943], ["H", "4e", 0.4774, 0.75, 0.4022]], "relaxed_in": "r²SCAN", "starting_structure": "a calculated one from the Materials Project"}, "values": {"sites": {"K1": {"Vzz_1e21_V_per_m2": 2.04, "asymmetry": 0.36, "isotope": "39K", "quadrupole_coupling_size_MHz": 2.98, "highest_NQR_line_MHz": 1.52}, "K2": {"Vzz_1e21_V_per_m2": 1.06, "asymmetry": 0.88, "isotope": "39K", "quadrupole_coupling_size_MHz": 1.54, "highest_NQR_line_MHz": 0.862}, "Mg": {"Vzz_1e21_V_per_m2": -0.6, "asymmetry": 0.52, "isotope": "25Mg", "quadrupole_coupling_size_MHz": 2.87, "highest_NQR_line_MHz": 0.822}, "N1": {"Vzz_1e21_V_per_m2": -7.08, "asymmetry": 0.84, "Vzz_axis": "at 88° to the line to its nearest atom, an H", "isotope": "14N", "quadrupole_coupling_size_MHz": 3.5, "highest_NQR_line_MHz": 3.36}, "N2": {"Vzz_1e21_V_per_m2": -7.41, "asymmetry": 0.85, "Vzz_axis": "at 89° to the line to its nearest atom, an H", "isotope": "14N", "quadrupole_coupling_size_MHz": 3.66, "highest_NQR_line_MHz": 3.52}, "N3": {"Vzz_1e21_V_per_m2": -7.45, "asymmetry": 0.81, "Vzz_axis": "at 90° to the line to its nearest atom, an H", "isotope": "14N", "quadrupole_coupling_size_MHz": 3.68, "highest_NQR_line_MHz": 3.51}, "N4": {"Vzz_1e21_V_per_m2": -7.36, "asymmetry": 0.81, "Vzz_axis": "at 88° to the line to its nearest atom, an H", "isotope": "14N", "quadrupole_coupling_size_MHz": 3.64, "highest_NQR_line_MHz": 3.46}, "H1": {"Vzz_1e21_V_per_m2": 3.8, "asymmetry": 0.11, "isotope": "2H", "quadrupole_coupling_size_MHz": 0.262, "highest_NQR_line_MHz": 0.204}, "H2": {"Vzz_1e21_V_per_m2": 3.91, "asymmetry": 0.12, "isotope": "2H", "quadrupole_coupling_size_MHz": 0.27, "highest_NQR_line_MHz": 0.21}, "H3": {"Vzz_1e21_V_per_m2": 3.79, "asymmetry": 0.11, "isotope": "2H", "quadrupole_coupling_size_MHz": 0.262, "highest_NQR_line_MHz": 0.204}, "H4": {"Vzz_1e21_V_per_m2": 3.81, "asymmetry": 0.11, "isotope": "2H", "quadrupole_coupling_size_MHz": 0.263, "highest_NQR_line_MHz": 0.205}, "H5": {"Vzz_1e21_V_per_m2": 3.91, "asymmetry": 0.12, "isotope": "2H", "quadrupole_coupling_size_MHz": 0.27, "highest_NQR_line_MHz": 0.21}, "H6": {"Vzz_1e21_V_per_m2": 3.78, "asymmetry": 0.11, "isotope": "2H", "quadrupole_coupling_size_MHz": 0.261, "highest_NQR_line_MHz": 0.203}, "H7": {"Vzz_1e21_V_per_m2": 3.84, "asymmetry": 0.13, "isotope": "2H", "quadrupole_coupling_size_MHz": 0.265, "highest_NQR_line_MHz": 0.207}, "H8": {"Vzz_1e21_V_per_m2": 3.75, "asymmetry": 0.11, "isotope": "2H", "quadrupole_coupling_size_MHz": 0.259, "highest_NQR_line_MHz": 0.202}}}, "ground_state": {"method": "r²SCAN", "program": "dft", "energy_above_hull_meV_per_atom": 0, "magnetic_order": "none"}, "notes_on_the_results": {"notes": ["By Löwdin's projections, N2's p orbital along the axis of Vzz holds 1.86 electrons, and the two across it 1.41 each on average; N3's p orbital along the axis of Vzz holds 1.86 electrons, and the two across it 1.41 each on average; N4's p orbital along the axis of Vzz holds 1.84 electrons, and the two across it 1.41 each on average. These counts move charge from anions to cations, so they compare only between sites with like neighbours, and to about 0.03 electron. In our tests such counts followed large changes of a gradient, but not always those of about 10%.", "Where the asymmetry is near 1, Vzz's sign and axis say little."]}, "run_times": {"this_property": ["r²SCAN single point with electric field gradients (60 atoms, 60 k-points): 14 s on 16 vCPUs (AMD EPYC).", "r²SCAN single point (60 atoms, 60 k-points): 28 s on 16 vCPUs (AMD EPYC).", "Together these used 11 vCPU-minutes."]}}